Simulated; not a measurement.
{"formula": "Ba3CaPa2N6", "space_group": "C2/m", "property": "orbital make-up of the electronic states", "method": {"name": "r²SCAN, with Löwdin's projections of the states", "program": "our DFT code", "known_error": "In our tests on 61 crystals, our DFT code and VASP agreed within 0.05 eV on a centre and 1 point on a share nine times in ten, but another choice of orbitals often changes a share by 10 to 60% of itself, and typically moves a centre by 0.1 eV, or by 0.3 for an early metal's d and 0.7 for a metal's p."}, "notes": ["Our DFT code projects the states on free atoms' orbitals, made orthogonal by Löwdin's method, and our own script averages over energy, so counts and shares are approximate.", "A shell's centre is the mean energy of the middle 80% of its filled states, over all its element's atoms, and its marks are the means around their 10% and 90% points. Its count includes its share of the bonds, so a formally empty shell has one too.", "What a shell has below the lowest energy that is counted, as in the 2s bands of N, O and F, is left out, so its count can be short.", "Energies are from the valence-band top, and states are counted down to −12 eV, or −17 for Ba 5p. A shell may have gaps between its marks, so its centre is a mean and needn't be a level. Weight in a distant band can pull a mark far out, and the centre too.", "In reality the 5f states of Pa are much changed by spin–orbit coupling and by correlation, which are left out, so their figures are only a rough guide.", "The shares of the highest filled and the lowest empty state are means over any states that are degenerate with them. Those within 0.3 eV can differ, since a flatter band nearby can outweigh that state.", "The rest of the states lies in shells that aren't named, such as most elements' outer s, or in no orbital, as between the atoms. Most metals' empty p shells aren't projected on, so their neighbours' counts and shares take in part of that weight.", "The empty d shells of Ba and Ca are projected on for the shares, and not for the counts.", "The d shells of Ba, Ca and Pa are wide enough to take in part of the neighbours' states, so their weight in the filled states can be too high.", "These states are calculated without spin–orbit coupling, which would split Ba 5p.", "The remaining notes are on the crystal's structure and ground state.", "Few compounds of Pa have been made, so a missing competing phase is likelier than usual.", "The ground state's two gaps alone don't show whether spin–orbit coupling has inverted the bands.", "With spin–orbit coupling a gap in r²SCAN is usually too narrow, unless the bands are inverted, so it needn't be nearer the real one than the gap without."], "caution": "The crystal's structure or ground state is in some doubt; see the notes after the results.", "values": {"filled_shells": {"Ba 5p": {"electrons_per_atom": 5.9, "centre_eV": -12.93, "lower_mark_eV": -14.2, "upper_mark_eV": -11.3}, "Pa 6d": {"electrons_per_atom": 2.1, "centre_eV": -2.51, "lower_mark_eV": -6.3, "upper_mark_eV": -1.2}, "Pa 5f": {"electrons_per_atom": 1.6, "centre_eV": -1.4, "lower_mark_eV": -4.2, "upper_mark_eV": -0.6}, "N 2p": {"electrons_per_atom": 4.2, "centre_eV": -1.71, "lower_mark_eV": -3.0, "upper_mark_eV": -0.6}}, "shares_within_0.3_eV_of_the_valence_band_top_percent": {"N 2p": 72, "Pa 5f": 9, "Ba 5d": 4, "Ca 3d": 2, "Pa 6d": 1, "the rest": 11}, "shares_within_0.3_eV_of_the_conduction_band_bottom_percent": {"Ba 5d": 66, "Pa 6d": 16, "N 2p": 5, "Ca 3d": 5, "Pa 5f": 4, "the rest": 4}, "shares_of_the_highest_filled_state_percent": {"N 2p": 81, "Pa 5f": 4, "Ba 5d": 1, "Pa 6d": 1, "the rest": 14}, "shares_of_the_lowest_empty_state_percent": {"Ba 5d": 70, "Pa 6d": 18, "Ca 3d": 6, "N 2p": 2, "Pa 5f": 2, "the rest": 3}}, "structure": {"cell": {"a": 16.408, "b": 3.691, "c": 7.594, "beta": 106.99}, "sites": [["Ba", "2a", 0, 0, 0], ["Ba", "4i", 0.3413, 0, 0.6688], ["Ca", "2c", 0, 0, 0.5], ["Pa", "4i", 0.3329, 0, 0.1747], ["N", "4i", 0.169, 0, 0.6242], ["N", "4i", 0.1853, 0, 0.0432], ["N", "4i", 0.4704, 0, 0.2495]], "relaxed_in": "r²SCAN", "starting_structure": "a calculated one from the Alexandria database"}, "ground_state": {"method": "r²SCAN", "program": "our DFT code", "energy_above_hull_meV_per_atom": 27, "magnetic_order": "none"}, "notes_on_the_results": {"notes": ["The highest energy at which Ba 5p holds most of the states is −11.98 eV, with no empty range between that and the next filled states.", "The remaining notes are on the crystal's structure and ground state.", "In r²SCAN, a gap as narrow as this crystal's is often half the real one, or less."]}, "run_times": {"this_property": ["Our DFT code, r²SCAN single point with density of states, 2 runs (12 atoms, 256 k-points, 2,048-point k-mesh for the density of states): 66 to 90 s each on 16 vCPUs (Intel Xeon).", "Of these, the runs added for the analysis of the shells (methods run: r²SCAN) used 18 vCPU-minutes.", "Of these, the runs added for the analysis of the band edges (methods run: r²SCAN) used 24 vCPU-minutes.", "A calculation may also rest on runs that weren't added for it."]}}